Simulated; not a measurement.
{"formula": "Li2Co(CO3)2·4H2O", "space_group": "C2/c", "property": "Bader charges", "method": {"name": "r²SCAN+U+rVV10 (U = 2.3 eV on Co), with Bader's analysis of the density", "program": "our DFT code", "known_error": "In our tests on over 100 crystals, our DFT code's and VASP's mean charges of an element differed by 0.01 e in the median, and by about 0.3 e at most, in perchlorates, where our DFT code's match a calculation with all the electrons."}, "notes": ["A Bader charge is not an oxidation state: in a salt it's usually smaller, and in an alloy it also counts how the atoms share the space.", "Our own script averages the atoms' charges, and gives any maximum of the density on a bond between two like atoms of a non-metal or metalloid to those atoms.", "The remaining notes are on the crystal's structure and ground state.", "In our tests on oxides, the gap in r²SCAN with a U missed measured ones by 0.5 eV on average, and was about as often too wide as too narrow.", "r²SCAN+U+rVV10 can choose the wrong magnetic order, or give one to a crystal that really has none."], "values": {"mean_charges_e": {"Li": 0.91, "Co": 1.43, "H": 0.63, "C": 2.36, "O": -1.3}, "mean_basin_volumes_Å3": {"Li": 3.1, "Co": 10.0, "H": 1.6, "C": 3.2, "O": 15.3}}, "structure": {"cell": {"a": 8.457, "b": 6.553, "c": 14.097, "beta": 103.74}, "sites": [["Li", "8f", 0.0752, 0.1722, 0.4568], ["Co", "4e", 0, 0.447, 0.25], ["H", "8f", 0.0588, 0.1848, 0.8874], ["H", "8f", 0.1267, 0.1661, 0.6319], ["H", "8f", 0.1603, 0.4693, 0.0509], ["H", "8f", 0.1938, 0.4597, 0.9459], ["C", "8f", 0.2146, 0.2332, 0.2021], ["O", "8f", 0.0257, 0.1165, 0.5876], ["O", "8f", 0.0991, 0.3271, 0.1401], ["O", "8f", 0.1668, 0.3478, 0.8273], ["O", "8f", 0.2, 0.451, 0.5022], ["O", "8f", 0.2055, 0.229, 0.2908]], "relaxed_in": "r²SCAN+U+rVV10 (U = 2.3 eV on Co)", "starting_structure": "a calculated one from the Materials Project"}, "ground_state": {"method": "r²SCAN+U+rVV10", "program": "our DFT code", "energy_above_hull_meV_per_atom": 9, "magnetic_order": "antiferromagnetic"}, "run_times": {"this_property": ["Our DFT code, r²SCAN+U+rVV10 single point with Bader charges (92 atoms, 60 k-points, spin-polarised): 2.8 min on 16 vCPUs (Intel Xeon)."]}}